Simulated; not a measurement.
{"formula": "Cs2HfBi2", "space_group": "Ibam", "property": "refractive index and optical absorption", "method": {"name": "r²SCAN+rVV10 by independent particles, moved to HSE06's gap, without excitons, local fields, phonons or spin–orbit coupling", "program": "dft", "known_error": "In our tests on 54 crystals with direct gaps over 1.2 eV, it missed the refractive index measured below the gap by 3% on average, while Abbe numbers were about a quarter too high, and absorption near the edge was often only half the measured."}, "notes": ["If p, d or f levels of Bi form a band edge, spin–orbit coupling mixes them, which can brighten a weak or forbidden transition, though not one that parity forbids, and can shrink the spread between polarisations.", "Coordinates of k are in the reciprocal axes of the conventional cell.", "The remaining notes are on the crystal's structure and ground state.", "The ground state's two gaps alone don't show whether spin–orbit coupling has inverted the bands.", "Without spin–orbit coupling, the gap in r²SCAN+rVV10 of a compound of Pb, Bi or Po can be far wider than the real one, as it is in PbTe and Bi₂Te₃."], "caution": "Some of these results are doubtful; see the notes after them.", "values": {"refractive_index_at_long_wavelengths": 2.81, "electronic_permittivity": 7.9, "refractive_index_at_589_nm": 2.9, "refractive_index_at_589_nm_by_polarisation": {"along a": 2.62, "along b": 2.7, "along c": 3.35}, "birefringence_at_long_wavelengths": 0.871, "birefringence_at_589_nm": 0.734, "abbe_number": null, "onset_of_direct_absorption_at_1_per_μm_eV": 0.93, "onset_above_band_gap_eV": 0.3, "onset_of_direct_absorption_at_10_per_μm_eV": 1.26, "direct_absorption_at_589_nm_per_μm": 16, "efficiency_of_an_ideal_solar_cell_0.5_μm_thick_by_direct_absorption_percent": 17.5}, "structure": {"cell": {"a": 8.337, "b": 15.682, "c": 7.301}, "sites": [["Cs", "8j", 0.1512, 0.3497, 0], ["Hf", "4a", 0, 0, 0.25], ["Bi", "8j", 0.1838, 0.1018, 0]], "relaxed_in": "r²SCAN+rVV10", "starting_structure": "a guess, made by putting other elements into another crystal's structure, and relaxing or resizing it with learned potentials"}, "ground_state": {"method": "r²SCAN+rVV10", "program": "dft", "energy_above_hull_meV_per_atom": 0, "magnetic_order": "none"}, "notes_on_the_results": {"notes": ["Every transition is moved up by 0.24 eV, which makes the least direct gap 0.72 eV, as in HSE06. The band gap in HSE06 is 0.64 eV, and without phonons nothing is absorbed between the two.", "The transition across r²SCAN+rVV10's least direct gap, at a point near k = (0.2, 1, 0), is weak: its Kane energy 2|p|²/m is 0.02 eV, as a mean over polarisations (0.00 along a, 0.05 along b and 0.00 along c). The first transition at that point whose mean Kane energy is 1 eV or more lies 0.31 eV higher.", "Some polarisation reaches 1 per μm at 0.92 eV, and at 1.67 eV all of them do, a spread of 0.75 eV. By axis, it is first reached at 1.61 eV along a, 1.67 eV along b and 0.92 eV along c.", "Up to 8 eV, the mean ε₂, smoothed by 0.1 eV, has 5 peaks, of which the lowest in energy and the most prominent are 5.9 at 1.3 eV, 4.1 at 2.2 eV, 7.4 at 3.3 eV and 8.0 at 4.2 eV.", "Light of 589 nm lies above the direct gap, so the index there is the real part of a complex one, which we haven't tested and which can change fast with the wavelength. The mean index doesn't rise from 656 nm to 486, where it is 2.76 and 2.50, so it has no Abbe number.", "Sunlight (AM1.5G) offers 61.2 mA/cm² above the band gap of 0.64 eV, of which a film 500 nm thick on a mirror, with no reflection at its front, absorbs 52.8 by direct transitions. With only the radiative loss of a perfect absorber with that gap, a film's efficiency would be 17.5%.", "Spin–orbit coupling, which is left out, narrows the least direct gap by 0.10 eV, and may move the onsets by as much.", "Spin–orbit coupling may invert these bands, which would make this spectrum's edge false.", "The onsets share the error of HSE06's gap. In our tests on 27 semiconductors to which it gave under 1 eV, HSE06 missed the measured gap by 0.2 eV on average."]}, "run_times": {"this_property": ["HSE06 single point with band energies (10 atoms, 32 k-points, bands at 5 k-points): 28 s on 32 vCPUs (Intel Xeon).", "r²SCAN+rVV10 single point with independent-particle optics (10 atoms, 75 k-points, 162 bands, k·p interpolation between the k-points): 3.2 min on 4 vCPUs (Intel Xeon).", "r²SCAN+rVV10 single point with independent-particle optics (10 atoms, 75 k-points, 1 k-point for the optics, 25 empty bands): 90 s on 4 vCPUs (Intel Xeon).", "Together these used 34 vCPU-minutes."]}}